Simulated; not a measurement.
{"formula": "Sr5Si7", "space_group": "P-62m", "property": "orbital make-up of the electronic states", "method": {"name": "r²SCAN, with Löwdin's projections of the states", "program": "our DFT code", "known_error": "In our tests on 61 crystals, our DFT code and VASP agreed within 0.05 eV on a centre and 1 point on a share nine times in ten, but another choice of orbitals often changes a share by 10 to 60% of itself, and typically moves a centre by 0.1 eV, or by 0.3 for an early metal's d and 0.7 for a metal's p."}, "notes": ["Our DFT code projects the states on free atoms' orbitals, made orthogonal by Löwdin's method, and our own script averages over energy, so counts and shares are approximate.", "A shell's centre is the mean energy of the middle 80% of its filled states, over all its element's atoms, and its marks are the means around their 10% and 90% points. Its count includes its share of the bonds, so a formally empty shell has one too.", "Energies are from the Fermi level, and states are counted down to −17 eV. A shell may have gaps between its marks, so its centre is a mean and needn't be a level. Weight in a distant band can pull a mark far out, and the centre too.", "Densities of states are of both spins, and are converged to about 5%, except beside narrow peaks and in dips. Those at the Fermi level are averaged over about 0.1 eV, so beside a steep edge they take in its tail.", "The rest of the states lies in shells that aren't named, such as most elements' outer s, or in no orbital, as between the atoms. Most metals' empty p shells aren't projected on, so their neighbours' counts and shares take in part of that weight.", "The empty d shell of Sr is projected on for the shares, and not for the counts.", "The d shell of Sr is wide enough to take in part of the neighbours' states, so its weight at the Fermi level can be too high."], "structure": {"cell": {"a": 9.282, "c": 4.097}, "sites": [["Sr", "2c", "1/3", "2/3", 0], ["Sr", "3g", 0.2598, 0, 0.5], ["Si", "1a", 0, 0, 0], ["Si", "3f", 0.7381, 0, 0], ["Si", "3g", 0.5949, 0, 0.5]], "relaxed_in": "r²SCAN", "starting_structure": "a calculated one, made by putting other elements into a structure from the Materials Project or the Crystallography Open Database and relaxing it with the learned potential PET-OMat"}, "values": {"filled_shells": {"Si 3p": {"electrons_per_atom": 3.4, "centre_eV": -2.89, "lower_mark_eV": -7.1, "upper_mark_eV": -0.7}}, "states_at_the_fermi_level_per_eV_per_atom": 0.23, "mean_states_per_eV_per_atom_in_ranges_from_the_fermi_level": {"−1.5 to 0 eV": 0.39, "−0.3 to 0 eV": 0.32, "0 to 0.3 eV": 0.28, "0 to 1.5 eV": 0.37}, "shares_at_the_fermi_level_percent": {"Sr 4d": 44, "Si 3p": 37, "the rest": 19}, "states_at_the_fermi_level_per_eV_per_atom_of_its_element": {"Sr 4d": 0.24, "Si 3p": 0.14}}, "ground_state": {"method": "r²SCAN", "program": "our DFT code", "energy_above_hull_meV_per_atom": 19, "magnetic_order": "none"}, "notes_on_the_results": {"notes": ["Within 1.5 eV of the Fermi level the density of states, per eV and atom and averaged over about 0.1 eV, is highest (0.59) at +1.15 eV. It stays above half of that from +0.88 to +1.33 eV. Within 1.5 eV of the Fermi level it is lowest (0.20) at +1.45 eV."]}, "run_times": {"this_property": ["Our DFT code, r²SCAN single point with density of states, 2 runs (12 atoms, 225 k-points, 1,024-point k-mesh for the density of states): 23 to 24 s each on 16 vCPUs (AMD EPYC).", "Of these, the runs added for the analysis of the shells (methods run: r²SCAN) used 6.1 vCPU-minutes.", "Of these, the runs added for the analysis of the Fermi level (methods run: r²SCAN) used 6.4 vCPU-minutes.", "A calculation may also rest on runs that weren't added for it."]}}